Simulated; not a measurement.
{"formula": "InGaAs2", "space_group": "I-42d", "property": "Raman spectrum", "method": {"name": "harmonic modes at Γ, from force constants by displacements in r²SCAN+rVV10, and Born charges and Raman tensors by perturbation theory in r²SCAN, with Placzek's formula for a powder's areas at 532 nm and 300 K, off resonance", "program": "The DFT code, with our own scripts for the modes, their symmetries and their areas", "known_error": "In our tests on 40 insulators, half of 110 measured Raman lines were met within 1.4%, and nine in ten within 7%."}, "notes": ["Strongest means of largest area. Widths aren't calculated, and a narrow line may stand taller.", "Only a few kinds of bond are examined in naming a mode's motion, so it may also stretch others."], "caution": "Some of these results are doubtful; see the notes after them.", "structure": {"cell": {"a": 5.875, "c": 11.654}, "sites": [["In", "4a", 0, 0, 0], ["Ga", "4b", 0, 0, 0.5], ["As", "8d", 0.2757, 0.25, 0.125]], "relaxed_in": "r²SCAN+rVV10", "starting_structure": "a calculated one from the Alexandria database"}, "values": {"lines_allowed_by_symmetry": 13, "strongest_line_cm-1": null, "strongest_line_percent_of_area": null, "strongest_line_efficiency_1e-9_per_cm_per_sr": null, "total_efficiency_1e-9_per_cm_per_sr": null, "lines": [{"frequency_cm-1": 61, "symmetry": "E", "area_percent_of_strongest": null, "kinetic_energy_and_motion": "In 53%, As 34%"}, {"frequency_cm-1": 79, "symmetry": "B1", "area_percent_of_strongest": null, "kinetic_energy_and_motion": "In 55%, As 26%, Ga 20%"}, {"frequency_cm-1": 80, "symmetry": "B2", "area_percent_of_strongest": null, "kinetic_energy_and_motion": "In 37%, Ga 34%, As 29%"}, {"frequency_cm-1": 97, "symmetry": "E", "area_percent_of_strongest": null, "kinetic_energy_and_motion": "Ga 41%, As 38%, In 21%"}, {"frequency_cm-1": 175, "symmetry": "E", "area_percent_of_strongest": null, "kinetic_energy_and_motion": "In 50%, Ga 42%"}, {"frequency_cm-1": 191, "symmetry": "A1", "area_percent_of_strongest": null, "kinetic_energy_and_motion": "As 100%"}, {"frequency_cm-1": 202, "symmetry": "B1", "area_percent_of_strongest": null, "kinetic_energy_and_motion": "In 43%, Ga 42%"}, {"frequency_cm-1": 219, "symmetry": "E", "area_percent_of_strongest": null, "kinetic_energy_and_motion": "As 67%, In 33%"}, {"frequency_cm-1": 223, "symmetry": "B2", "area_percent_of_strongest": null, "kinetic_energy_and_motion": "As 69%, In 29%"}, {"frequency_cm-1": 239, "symmetry": "E", "area_percent_of_strongest": null, "kinetic_energy_and_motion": "As 56%, Ga 36%; stretches Ga–As"}, {"frequency_cm-1": 251, "symmetry": "B1", "area_percent_of_strongest": null, "kinetic_energy_and_motion": "As 60%, Ga 38%; stretches Ga–As"}, {"frequency_cm-1": 251, "symmetry": "E", "area_percent_of_strongest": null, "kinetic_energy_and_motion": "As 53%, Ga 46%; stretches Ga–As"}, {"frequency_cm-1": 262, "symmetry": "B2", "area_percent_of_strongest": null, "kinetic_energy_and_motion": "As 57%, Ga 43%; stretches Ga–As"}], "optical_modes_by_where_symmetry_allows_them": {"Raman": "A1 + 3B1", "Raman and infrared": "3B2 + 6E", "neither Raman nor infrared": "2A2"}, "mean_electronic_permittivity": 12.25}, "ground_state": {"method": "r²SCAN+rVV10", "program": "dft", "energy_above_hull_meV_per_atom": 8, "magnetic_order": "none"}, "notes_on_the_results": {"notes": ["In r²SCAN+rVV10 the least direct gap is only 0.51 eV, under our limit of 0.7 eV, below which a response of third order depends strongly on the gap, and may not be converged. So the lines' areas are unsettled, and nothing that rests on them counts as a value.", "By the unsettled areas, the line of largest area, at 251 cm⁻¹ and of symmetry E, has an efficiency of 4582 × 10⁻⁹ per cm and steradian, and 29% of the area of all the transverse lines. Together, they have 16075 × 10⁻⁹ per cm and steradian.", "The line at 223 cm⁻¹ is 69% as strong as the strongest, so the calculation's error could make them change places.", "With a least direct gap of only 0.51 eV in r²SCAN+rVV10, the Raman strengths are rough, and in our test a gap of 1.2 eV gave ZnO the wrong strongest line. They grow fast as a gap narrows, so any error in the gap shows in them, and a laser of 2.33 eV that is near the real gap, or above it, gives other strengths, by resonance.", "Polar modes are given at their transverse frequencies, with only the Raman area that is scattered within about 15 cm⁻¹ of those. Their longitudinal and oblique waves scatter at other frequencies, up to 275 cm⁻¹, and are left out of the lines, the total and the shares.", "A separate calculation of its harmonic spectrum, by frozen waves, found no imaginary mode at its own wavevectors.", "The remaining notes are on the crystal's structure and ground state.", "Only estimates put some other structures of this formula higher, so one may still be lower. They rest partly on a stored DFT result in the DFT code's r²SCAN, shifted by a fit to the scale of the DFT code's r²SCAN+rVV10, and partly on a structure that a learned potential relaxed, and DFT didn't.", "At its size, the gap in r²SCAN+rVV10 is typically 20 to 40% too narrow, by our tests, and can be under half the real one."]}, "run_times": {"this_property": ["r²SCAN+rVV10 finite-difference Γ-point phonons with their ground state (8 atoms, 200 k-points): 80 s on 16 vCPUs (AMD EPYC).", "r²SCAN DFPT permittivity and Born charges with their ground state (8 atoms, 200 k-points, further k-points of its own for the field's response): 64 s on 16 vCPUs (AMD EPYC).", "r²SCAN DFPT Raman tensors and χ⁽²⁾ with their ground state (8 atoms, 4×4×4 k-mesh, 9×9×9 k-mesh for the density and further k-points of its own for the field's response): 11 min on 16 vCPUs (AMD EPYC).", "Together these used 3.7 vCPU-hours."]}}